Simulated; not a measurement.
{"material": "PbZr₀.₂₅Ti₀.₇₅O₃/CaSnO₃ on SrTiO₃(001)", "family": "junctions of perovskite oxides", "design": {"substrate": "SrTiO3", "face": "001", "first": "PbZr0.25Ti0.75O3", "second": "CaSnO3"}, "junction": "PbZr₀.₂₅Ti₀.₇₅O₃/CaSnO₃ on SrTiO₃(001)", "structure": "perovskite", "substrate": "SrTiO₃", "face": "(001)", "method": {"program": "dft", "version": "0.2.0 for most permittivities and relaxations of superlattices", "settings": "PAW at 520 eV. Each layer is relaxed in r²SCAN as a strained bulk crystal. Its band edges are those of a dielectric-dependent hybrid, which is PBE0 with its share of exact exchange set once to the inverse of the layer's electronic permittivity in r²SCAN. r²SCAN adds the shifts from a finer k-mesh and from spin–orbit coupling. The potentials at the atoms of an r²SCAN superlattice line up the two layers, whose middles are held while the interfaces relax, and the barriers are the mean of its two interfaces'."}, "check_against_measurements": {"summary": "The barrier for holes was compared with five measured junctions (Schafranek et al., 2011; Treske et al., 2015; Baniecki et al., 2017; Kim et al., 2019; Hoffmann et al., 2026), which are too few for a verdict. Two of the five are photoemission values that their authors think 0.3 and 0.4 eV too small, and two more junctions were left out since laboratories disagree. Its mean error was 0.58 eV in a value, more than the measured values' mean size of 0.34 eV, and 0.43 eV in a change between two junctions, which beats predicting no change (0.73 eV) only through one of the five. Two barriers calculated as 1.1 eV were measured as 0.16 and 0.30 eV, and one calculated as −0.54 eV as 0.15 eV. HSE06, which hadn't been chosen beforehand, did better on the same five, with 0.37 eV in a value and 0.16 eV in a change. The barrier for electrons did worse than predicting no change, with a mean error of 1.2 eV on six junctions, whose values were derived from valence offsets and gaps, or from tunnelling fits that their authors call underestimates (Kim et al., 2017 and 2019; Cho et al., 2021). Alloys and the gaps are unchecked.", "properties": {"barrier for holes": {"bar": "missed, with too few cases, an error in a change of 0.43 eV, against a bar of 0.35 and 0.73 for predicting no change, and an error in a value of 0.58 eV, against a bar of 0.17", "least_change_taken_as_resolved": "0.75 eV"}}, "failed": {"barrier for electrons": "an error in a change of 0.83 eV, against a bar of 0.13 and 0.27 for predicting no change"}}, "warnings": "An alloy is one small ordered cell, the interfaces are undoped, and the atoms don't vibrate. Whether a layer could be grown, or would relax its strain, separate or take another structure, is untested. Each bulk layer keeps a centre of inversion, so a ferroelectric is calculated unpolarised. The superlattice's free planes can polarise. In five junctions with a titanate, barring their moves in the plane changed the r²SCAN line-up by up to 0.05 eV. Relaxed in the DFT code's r²SCAN, eleven alloys' lattice constants lay from 0.1% below to 0.8% above the interpolated ones, so an alloy's strains can be out by that much. Two B cations in equal amounts are in rock-salt order, whose gap may be far from a random alloy's. The layers share an AO plane at one interface and a BO₂ plane at the other, and the barriers are the mean of the two. Those planes leave no charge even where the cations' valences differ, so any electron gas is left out.", "definitions": "The barrier for electrons is the second layer's conduction edge less the first's, and that for holes is the first's valence edge less the second's. Of the four methods, the last is the result, and the only one that the check against measurements speaks of. The substrate only sets the lattice in the plane. Strain is positive under tension, against a lattice that in an alloy is interpolated linearly between calculated ones.", "barriers_from_the_first_layer_into_the_second_eV": {"r²SCAN": {"electrons": 0.621, "holes": 1.044}, "HSE06": {"electrons": 0.367, "holes": 1.442}, "dielectric-dependent hybrid": {"electrons": 0.735, "holes": 1.992}, "that hybrid with spin–orbit coupling": {"electrons": 0.765, "holes": 1.986}}, "calculated_alignment": "straddling (type I)", "layers": [{"material": "PbZr₀.₂₅Ti₀.₇₅O₃", "is_an_ordered_model_of_an_alloy": true, "strains_along_the_cell_vectors_in_the_plane_percent": [-1.97, -1.97], "principal_strains_in_the_plane_percent": [-1.97, -1.97], "strain_along_the_growth_percent": 2.17, "mean_bonds_A": {"Zr–O": 2.076, "Ti–O": 1.969}, "mean_B_O_B_angles_degrees": {"in the plane": 164.9, "across the plane": 177.3}, "electronic_permittivity_r2scan": 7.16, "share_of_exact_exchange": 0.14, "orbitals_of_the_edges_r2scan": {"valence": {"O 2p": 0.74, "Pb 6s": 0.256}, "conduction": {"Ti 3d": 0.999}}, "gap_eV": {"r²SCAN": 1.769, "HSE06": 2.576, "dielectric-dependent hybrid": 2.457, "that hybrid with spin–orbit coupling": 2.437}, "structure_before_relaxing_A": {"symbols": ["O", "O", "O", "O", "O", "O", "O", "O", "O", "O", "O", "O", "Zr", "Ti", "Ti", "Ti", "Pb", "Pb", "Pb", "Pb"], "cell": [[5.524, 0.0, 0.0], [0.0, 5.524, 0.0], [0.0, 0.0, 8.064696]], "positions": [[1.2429, 1.5191, -0.20162], [4.0049, 1.2429, 0.20162], [1.5191, 4.2811, -0.20162], [4.2811, 4.0049, 0.20162], [0.276197, 0.0, 2.016174], [2.485803, 2.762, 2.016174], [1.2429, 1.5191, 4.233968], [4.0049, 1.2429, 3.830728], [1.5191, 4.2811, 4.233968], [4.2811, 4.0049, 3.830728], [-0.276197, 0.0, 6.048522], [3.038197, 2.762, 6.048522], [0.0, 0.0, 0.0], [2.762, 2.762, 0.0], [0.0, 0.0, 4.032348], [2.762, 2.762, 4.032348], [2.762, 0.0, 2.016174], [0.0, 2.762, 2.016174], [2.762, 0.0, 6.048522], [0.0, 2.762, 6.048522]]}, "structure_after_relaxing_A": {"symbols": ["O", "O", "O", "O", "O", "O", "O", "O", "O", "O", "O", "O", "Zr", "Ti", "Ti", "Ti", "Pb", "Pb", "Pb", "Pb"], "cell": [[5.524, 0.0, 0.0], [-0.0, 5.524, 0.0], [-0.000894, -0.012095, 8.141715]], "positions": [[1.14001, 1.706443, 8.126948], [3.805673, 1.141192, 0.03395], [1.717433, 4.370713, 8.107765], [4.383096, 3.805463, 0.014766], [0.040062, -0.023537, 2.102777], [2.718364, 2.781749, 2.052138], [1.457806, 1.299784, 4.082623], [4.217499, 1.451947, 4.034879], [1.305607, 4.059958, 4.106835], [4.0653, 4.212122, 4.059091], [5.483045, 0.011443, 6.038938], [2.804742, 2.730156, 6.089576], [0.0, 0.0, -0.0], [2.762, 2.762, -0.0], [-0.000447, -0.006047, 4.070857], [2.761553, 2.755953, 4.070857], [2.757627, -0.015048, 2.102555], [0.016777, 2.75997, 2.101288], [2.765479, 0.002953, 6.039159], [-0.017671, 2.751935, 6.040427]]}}, {"material": "CaSnO₃", "is_an_ordered_model_of_an_alloy": false, "strains_along_the_cell_vectors_in_the_plane_percent": [-1.23, -1.23], "principal_strains_in_the_plane_percent": [-1.23, -1.23], "strain_along_the_growth_percent": 0.82, "mean_bonds_A": {"Sn–O": 2.053}, "mean_B_O_B_angles_degrees": {"in the plane": 146.3, "across the plane": 147.1}, "electronic_permittivity_r2scan": 3.89, "share_of_exact_exchange": 0.257, "orbitals_of_the_edges_r2scan": {"valence": {"O 2p": 0.989, "Sn 4d": 0.005, "Ca 3p": 0.006}, "conduction": {"O 2s": 0.253, "O 2p": 0.213, "Sn 5s": 0.388, "Ca 3s": 0.007, "Ca 4s": 0.139}}, "gap_eV": {"r²SCAN": 3.435, "HSE06": 4.385, "dielectric-dependent hybrid": 5.185, "that hybrid with spin–orbit coupling": 5.189}, "structure_before_relaxing_A": {"symbols": ["O", "O", "O", "O", "O", "O", "O", "O", "O", "O", "O", "O", "Sn", "Sn", "Sn", "Sn", "Ca", "Ca", "Ca", "Ca"], "cell": [[5.524, 0.0, 0.0], [0.0, 5.524, 0.0], [0.0, 0.0, 7.968127]], "positions": [[1.2429, 1.5191, -0.199221], [4.0049, 1.2429, 0.199221], [1.5191, 4.2811, -0.199221], [4.2811, 4.0049, 0.199221], [0.276176, 0.0, 1.992032], [2.485824, 2.762, 1.992032], [1.2429, 1.5191, 4.183284], [4.0049, 1.2429, 3.784843], [1.5191, 4.2811, 4.183284], [4.2811, 4.0049, 3.784843], [-0.276176, 0.0, 5.976095], [3.038176, 2.762, 5.976095], [0.0, 0.0, 0.0], [2.762, 2.762, 0.0], [0.0, 0.0, 3.984064], [2.762, 2.762, 3.984064], [2.762, 0.0, 1.992032], [0.0, 2.762, 1.992032], [2.762, 0.0, 5.976095], [0.0, 2.762, 5.976095]]}, "structure_after_relaxing_A": {"symbols": ["O", "O", "O", "O", "O", "O", "O", "O", "O", "O", "O", "O", "Sn", "Sn", "Sn", "Sn", "Ca", "Ca", "Ca", "Ca"], "cell": [[5.524, 0.0, 0.0], [0.0, 5.524, 0.0], [0.0, 0.0, 7.974237]], "positions": [[1.088994, 1.664017, 7.544875], [3.850994, 1.097983, 0.429362], [1.673006, 4.426017, 7.544875], [4.435006, 3.859983, 0.429362], [0.55669, 0.193987, 1.993559], [2.20531, 2.955987, 1.993559], [1.088994, 1.664017, 4.41648], [3.850994, 1.097983, 3.557757], [1.673006, 4.426017, 4.41648], [4.435006, 3.859983, 3.557757], [4.96731, -0.193987, 5.980678], [3.31869, 2.568013, 5.980678], [0.0, 0.0, 0.0], [2.762, 2.762, 0.0], [0.0, 0.0, 3.987119], [2.762, 2.762, 3.987119], [2.826311, -0.269662, 1.993559], [-0.064311, 2.492338, 1.993559], [2.697689, 0.269662, 5.980678], [0.064311, 3.031662, 5.980678]]}}], "superlattice": {"thicknesses_A": {"CaSnO₃": 21.9, "PbZr₀.₂₅Ti₀.₇₅O₃": 26.5}, "atoms_held": [1, 3, 6, 8, 11, 14, 17, 20, 23, 26, 29, 31, 34, 36, 39, 42, 45, 48, 51, 53, 56, 59, 63, 66, 70, 73, 76, 79, 82, 85, 89, 92, 95, 98, 102, 105, 108, 111, 115, 118], "structure_before_relaxing_A": {"symbols": ["O", "O", "O", "O", "O", "O", "O", "O", "O", "O", "O", "O", "O", "O", "O", "O", "O", "O", "O", "O", "O", "O", "O", "O", "O", "O", "O", "O", "O", "O", "O", "O", "O", "Sn", "Sn", "Sn", "Sn", "Sn", "Sn", "Sn", "Sn", "Sn", "Sn", "Sn", "Ca", "Ca", "Ca", "Ca", "Ca", "Ca", "Ca", "Ca", "Ca", "Ca", "Ca", "O", "O", "O", "O", "O", "O", "O", "O", "O", "O", "O", "O", "O", "O", "O", "O", "O", "O", "O", "O", "O", "O", "O", "O", "O", "O", "O", "O", "O", "O", "O", "O", "O", "O", "O", "O", "O", "O", "O", "Zr", "Zr", "Zr", "Ti", "Ti", "Ti", "Ti", "Ti", "Ti", "Ti", "Ti", "Ti", "Ti", "Pb", "Pb", "Pb", "Pb", "Pb", "Pb", "Pb", "Pb", "Pb", "Pb", "Pb", "Pb", "Pb"], "cell": [[5.524, 0.0, 0.0], [0.0, 5.524, 0.0], [-0.002906, -0.039309, 48.389726]], "positions": [[1.086088, 1.624708, 47.960363], [1.088994, 1.664017, 7.544875], [1.088994, 1.664017, 15.519112], [3.850994, 1.097983, 8.403599], [3.850994, 1.097983, 16.377836], [1.6701, 4.386708, 47.960363], [1.673006, 4.426017, 7.544875], [1.673006, 4.426017, 15.519112], [4.435006, 3.859983, 8.403599], [4.435006, 3.859983, 16.377836], [0.55669, 0.193987, 1.993559], [0.55669, 0.193987, 9.967796], [0.55669, 0.193987, 17.942033], [2.20531, 2.955987, 1.993559], [2.20531, 2.955987, 9.967796], [2.20531, 2.955987, 17.942033], [1.088994, 1.664017, 4.41648], [1.088994, 1.664017, 12.390717], [1.088994, 1.664017, 20.364954], [3.850994, 1.097983, 3.557757], [3.850994, 1.097983, 11.531994], [3.850994, 1.097983, 19.506231], [1.673006, 4.426017, 4.41648], [1.673006, 4.426017, 12.390717], [1.673006, 4.426017, 20.364954], [4.435006, 3.859983, 3.557757], [4.435006, 3.859983, 11.531994], [4.435006, 3.859983, 19.506231], [4.96731, 5.330013, 5.980678], [4.96731, 5.330013, 13.954915], [3.31869, 2.568013, 5.980678], [3.31869, 2.568013, 13.954915], [3.31869, 2.568013, 21.929152], [0.0, 0.0, -0.0], [0.0, 0.0, 7.974237], [0.0, 0.0, 15.948474], [2.762, 2.762, 7.974237], [2.762, 2.762, 15.948474], [0.0, 0.0, 3.987119], [0.0, 0.0, 11.961356], [0.0, 0.0, 19.935593], [2.762, 2.762, 3.987119], [2.762, 2.762, 11.961356], [2.762, 2.762, 19.935593], [2.826311, 5.254338, 1.993559], [2.826311, 5.254338, 9.967796], [2.826311, 5.254338, 17.942033], [5.459689, 2.492338, 1.993559], [5.459689, 2.492338, 9.967796], [5.459689, 2.492338, 17.942033], [2.697689, 0.269662, 5.980678], [2.697689, 0.269662, 13.954915], [0.064311, 3.031662, 5.980678], [0.064311, 3.031662, 13.954915], [0.064311, 3.031662, 21.929152], [1.14068, 1.715514, 23.949814], [1.139786, 1.703419, 32.091529], [1.138892, 1.691324, 40.233244], [3.805449, 1.138168, 23.998531], [3.804555, 1.126073, 32.140246], [3.803661, 1.113978, 40.281961], [3.805673, 1.141192, 0.03395], [1.718103, 4.379784, 23.930631], [1.717209, 4.367689, 32.072346], [1.716315, 4.355594, 40.214061], [4.382872, 3.802439, 23.979347], [4.381978, 3.790344, 32.121062], [4.381084, 3.778249, 40.262777], [4.383096, 3.805463, 0.014766], [0.039838, 5.497439, 26.067358], [0.038944, 5.485344, 34.209073], [0.03805, 5.473249, 42.350788], [2.71814, 2.778725, 26.016719], [2.717246, 2.76663, 34.158434], [2.716352, 2.754535, 42.300149], [1.457582, 1.29676, 28.047204], [1.456688, 1.284665, 36.188919], [1.455794, 1.27257, 44.330634], [4.217275, 1.448923, 27.99946], [4.216381, 1.436828, 36.141175], [4.215487, 1.424733, 44.28289], [1.305383, 4.056934, 28.071416], [1.304489, 4.044839, 36.213131], [1.303595, 4.032744, 44.354846], [4.065076, 4.209098, 28.023672], [4.064182, 4.197003, 36.165387], [4.063288, 4.184908, 44.307102], [5.483715, 0.020514, 21.861804], [5.482821, 0.008419, 30.003519], [5.481927, -0.003676, 38.145234], [5.481033, -0.015771, 46.286949], [2.804518, 2.727132, 30.054157], [2.803624, 2.715037, 38.195872], [2.80273, 2.702942, 46.337587], [-0.000224, -0.003024, 23.964581], [-0.001118, -0.015119, 32.106296], [-0.002012, -0.027214, 40.248011], [2.761776, 2.758976, 23.964581], [2.760882, 2.746881, 32.106296], [2.759988, 2.734786, 40.248011], [2.762, 2.762, 0.0], [-0.000671, -0.009071, 28.035438], [-0.001565, -0.021166, 36.177153], [-0.002459, -0.033261, 44.318868], [2.761329, 2.752929, 28.035438], [2.760435, 2.740834, 36.177153], [2.759541, 2.728739, 44.318868], [2.757403, -0.018072, 26.067136], [2.756509, 5.493833, 34.208851], [2.755615, 5.481738, 42.350566], [0.016553, 2.756946, 26.065869], [0.015659, 2.744851, 34.207584], [0.014765, 2.732756, 42.349299], [2.766149, 0.012024, 21.862025], [2.765255, -7.1e-05, 30.00374], [2.764361, -0.012166, 38.145455], [2.763467, -0.024261, 46.28717], [5.506105, 2.748911, 30.005008], [5.505211, 2.736816, 38.146723], [5.504317, 2.724721, 46.288438]]}, "structure_after_relaxing_A": {"symbols": ["O", "O", "O", "O", "O", "O", "O", "O", "O", "O", "O", "O", "O", "O", "O", "O", "O", "O", "O", "O", "O", "O", "O", "O", "O", "O", "O", "O", "O", "O", "O", "O", "O", "Sn", "Sn", "Sn", "Sn", "Sn", "Sn", "Sn", "Sn", "Sn", "Sn", "Sn", "Ca", "Ca", "Ca", "Ca", "Ca", "Ca", "Ca", "Ca", "Ca", "Ca", "Ca", "O", "O", "O", "O", "O", "O", "O", "O", "O", "O", "O", "O", "O", "O", "O", "O", "O", "O", "O", "O", "O", "O", "O", "O", "O", "O", "O", "O", "O", "O", "O", "O", "O", "O", "O", "O", "O", "O", "O", "Zr", "Zr", "Zr", "Ti", "Ti", "Ti", "Ti", "Ti", "Ti", "Ti", "Ti", "Ti", "Ti", "Pb", "Pb", "Pb", "Pb", "Pb", "Pb", "Pb", "Pb", "Pb", "Pb", "Pb", "Pb", "Pb"], "cell": [[5.524, 0.0, 0.0], [0.0, 5.524, 0.0], [-0.002906, -0.039309, 48.389726]], "positions": [[1.163923, 1.64643, 48.213229], [1.088994, 1.664017, 7.544875], [1.089637, 1.658901, 15.496995], [3.850994, 1.097983, 8.403599], [3.843261, 1.090909, 16.368361], [1.693689, 4.348401, 48.21184], [1.673006, 4.426017, 7.544875], [1.670434, 4.425151, 15.519302], [4.435006, 3.859983, 8.403599], [4.432658, 3.859534, 16.374733], [0.51278, 0.175213, 2.007717], [0.55669, 0.193987, 9.967796], [0.542024, 0.208113, 17.918241], [2.299397, 2.899848, 1.954319], [2.20531, 2.955987, 9.967796], [2.207175, 2.929686, 17.917606], [1.092332, 1.662663, 4.40384], [1.088994, 1.664017, 12.390717], [1.009168, 1.725377, 20.312969], [3.831576, 1.080173, 3.543593], [3.850994, 1.097983, 11.531994], [3.841729, 1.104127, 19.510069], [1.668819, 4.416062, 4.391939], [1.673006, 4.426017, 12.390717], [1.65697, 4.421992, 20.206768], [4.44286, 3.847654, 3.53418], [4.435006, 3.859983, 11.531994], [4.393365, 3.875147, 19.519704], [4.965647, 5.326359, 5.977121], [4.96731, 5.330013, 13.954915], [3.322315, 2.565663, 5.977648], [3.31869, 2.568013, 13.954915], [3.180906, 2.749337, 21.978887], [0.017789, -0.02563, 0.018704], [-0.0, 0.0, 7.974237], [-0.005951, 0.003953, 15.936406], [2.762, 2.762, 7.974237], [2.759981, 2.756422, 15.938789], [-0.013496, 0.002805, 3.987034], [0.0, 0.0, 11.961356], [-0.002079, 0.00085, 19.892573], [2.77494, 2.75895, 3.984265], [2.762, 2.762, 11.961356], [2.732081, 2.740364, 19.916584], [2.814989, 5.2721, 1.913241], [2.826311, 5.254338, 9.967796], [2.811606, 5.238247, 17.929752], [5.477693, 2.530254, 1.916392], [5.459689, 2.492338, 9.967796], [5.454131, 2.511376, 17.951313], [2.689904, 0.265077, 5.966722], [2.697689, 0.269662, 13.954915], [0.071931, 3.0289, 5.973206], [0.064311, 3.031662, 13.954915], [0.034253, 2.980988, 22.026341], [1.175998, 1.685468, 23.690628], [1.139786, 1.703419, 32.091529], [1.122077, 1.71372, 40.215887], [3.821757, 1.157927, 24.159956], [3.804555, 1.126073, 32.140246], [3.816229, 1.145296, 40.29798], [3.91286, 1.233248, 0.325161], [1.627894, 4.282239, 23.820879], [1.717209, 4.367689, 32.072346], [1.715232, 4.378445, 40.195902], [4.376248, 3.823875, 24.120703], [4.381978, 3.790344, 32.121062], [4.355615, 3.815116, 40.297336], [4.322149, 3.917402, 0.333562], [0.131349, 5.433723, 26.080452], [0.038944, 5.485344, 34.209073], [0.12335, 5.569111, 42.374948], [2.599533, 2.679629, 26.045385], [2.717246, 2.76663, 34.158434], [2.632112, 2.82555, 42.297951], [1.41545, 1.279073, 28.114834], [1.456688, 1.284665, 36.188919], [1.367088, 1.437894, 44.435358], [4.142856, 1.318247, 27.966937], [4.216381, 1.436828, 36.141175], [4.172903, 1.437376, 44.248013], [1.328363, 4.036294, 28.120311], [1.304489, 4.044839, 36.213131], [1.392475, 4.196594, 44.437148], [4.128122, 4.081543, 27.974119], [4.064182, 4.197003, 36.165387], [4.122985, 4.197811, 44.252756], [5.198486, -0.168363, 21.930402], [5.424249, -0.075246, 30.008439], [5.481927, -0.003676, 38.145234], [5.338359, 0.068127, 46.344183], [2.845686, 2.666825, 30.068729], [2.803624, 2.715037, 38.195872], [2.945293, 2.802027, 46.340723], [0.004891, 0.072858, 23.985934], [-0.001118, -0.015119, 32.106296], [0.001053, -0.039596, 40.252085], [2.821034, 2.811858, 23.928783], [2.760882, 2.746881, 32.106296], [2.759072, 2.714895, 40.266194], [2.719263, 2.727043, 0.080759], [0.018921, 0.075015, 28.049312], [-0.001565, -0.021166, 36.177153], [-0.012095, -0.104346, 44.338646], [2.747279, 2.846278, 28.022606], [2.760435, 2.740834, 36.177153], [2.792453, 2.644054, 44.384202], [2.79371, 0.159299, 26.127996], [2.756509, 5.493833, 34.208851], [2.740522, 5.326871, 42.343545], [0.036946, 2.899557, 26.089043], [0.015659, 2.744851, 34.207584], [0.075093, 2.624083, 42.349847], [2.740735, 0.12598, 21.991042], [2.787761, 0.125279, 30.029278], [2.764361, -0.012166, 38.145455], [2.749091, -0.180079, 46.291466], [5.474256, 2.845824, 30.023645], [5.505211, 2.736816, 38.146723], [5.530073, 2.615753, 46.288098]]}}, "run_times": ["r²SCAN relaxation of a strained layer in the DFT code, 4 runs (20 atoms): 25 to 80 s each on 16 vCPUs (AMD EPYC, Intel Xeon).", "r²SCAN bands and permittivity of a strained layer in the DFT code, 2 runs (20 atoms): 89 to 197 s each on 16 vCPUs (AMD EPYC, Intel Xeon).", "r²SCAN, HSE06, dielectric-dependent hybrid and spin–orbit levels of a strained layer in the DFT code, 2 runs (20 atoms): 98 to 239 s each on 16 vCPUs (AMD EPYC, Intel Xeon).", "r²SCAN relaxation of the superlattice (120 atoms): 465 s on 16 vCPUs (Intel Xeon)."]}